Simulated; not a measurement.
{"formula": "CsAg3Ca4F12", "space_group": "Im-3", "property": "relaxed structure and formation energy", "method": {"name": "r²SCAN", "program": "dft", "known_error": "On oxides and halides in our tests, it missed measured formation enthalpies by 0.07 eV per atom and volumes by 1% on average. Its competing phases and elements may have used any of our builds. Put on one zero, their energies agreed within 0.13 meV per atom in nine of ten, but about one magnetic run in fifty ended in another state."}, "notes": ["A learned potential took the relaxation's first steps, and DFT finished it. No distortion of lower symmetry was looked for, except any that an order of spins or orbitals brings, so the crystal may be unstable against one.", "The hull is built from a list of measured and predicted phases of these elements, in the same method. Most of those were relaxed by a learned potential and then loosely by DFT, which in a few left the potential's cell as it was.", "In our tests the cohesive energies of 22 transition metals missed by 0.4 eV per atom on average, and a compound carries its elements' errors in proportion.", "The formation energy is relative to bcc Cs, fcc Ag, fcc Ca and F₂ molecules.", "Our list of phases has no other structure of this formula, so none was compared.", "r²SCAN puts Cu's and Ag's filled d levels too high, so such a compound's gap is typically 1 to 2 eV too narrow, and can close."], "values": {"formation_energy_eV_per_atom": -3.13, "energy_above_hull_meV_per_atom": 66, "cohesive_energy_eV_per_atom": 4.54, "band_gap_eV": 2.97, "gap_is_direct": false, "least_direct_gap_eV": 3.02, "density_g_per_cm3": 4.37, "volume_Å3_per_atom": 16.04, "magnetic_order": "none", "dimensions_of_bonding": 3, "is_polar": false, "nearest_neighbours_Å": {"Ca–F": 2.26, "Ag–F": 2.39, "Cs–F": 3.07}, "neighbours": {"Cs": "12 F at 3.07 Å [CsF₁₂ icosahedron]", "Ag": "4 F at 2.39 Å [AgF₄ square]", "Ca": "6 F at 2.26 Å [CaF₆ octahedron]", "F": "2 Ca at 2.26 Å, 1 Ag at 2.39 Å and 1 Cs at 3.07 Å"}, "shortest_distances_of_other_pairs_Å": {"Cs–Ca": 3.73, "Ag–Ca": 3.73}, "lowest_mixture_of_other_formulas": [{"formula": "CaF2", "space_group": "Fm-3m", "share_of_atoms": 0.525, "formation_energy_eV_per_atom": -4.245, "structure_is_from": "the Materials Project"}, {"formula": "Ag5F4", "space_group": "C2/m", "share_of_atoms": 0.225, "formation_energy_eV_per_atom": -1.064, "structure_is_from": "our own calculations"}, {"formula": "CsAgF3", "space_group": "I4/mcm", "share_of_atoms": 0.125, "formation_energy_eV_per_atom": -2.085, "structure_is_from": "the Materials Project"}, {"formula": "CsCaF3", "space_group": "Pm-3m", "share_of_atoms": 0.125, "formation_energy_eV_per_atom": -3.74, "structure_is_from": "the Materials Project"}], "energy_above_that_mixture_meV_per_atom": 66}, "structure": {"cell": {"a": 8.625}, "sites": [["Cs", "2a", 0, 0, 0], ["Ag", "6b", 0, 0.5, 0.5], ["Ca", "8c", 0.25, 0.25, 0.25], ["F", "24g", 0, 0.1919, 0.3001]], "relaxed_in": "r²SCAN", "before_relaxation": {"source": "a calculated one from the Alexandria database", "space_group": "Im-3", "cell": {"a": 8.756}, "sites": [["Cs", "2a", 0, 0, 0], ["Ag", "6b", 0, 0.5, 0.5], ["Ca", "8c", 0.25, 0.25, 0.25], ["F", "24g", 0, 0.1916, 0.2988]]}}, "notes_on_the_results": {"notes": ["Through its 4 F, Ag shares corners with 8 Ca. Through its 6 F, Ca shares corners with 6 Ag and 6 Ca (Ca–F–Ca 146°). That count leaves out Cs.", "No moments survive from a start with parallel spins.", "The band gap is indirect, from H to Γ. The least direct gap lies at Γ."]}, "run_times": {"relaxation_and_ground_state": ["The learned potential PET-MAD, first guess at the structure, which DFT may not use (20 atoms): 14 s on 4 vCPUs (AMD EPYC).", "r²SCAN single point, 2 runs (20 atoms): 17 s (3×3×3 k-mesh, spin-polarised) and 22 s (5×5×5 k-mesh) on 4 vCPUs (Intel Xeon).", "r²SCAN relaxation (20 atoms, 3×3×3 k-mesh, 5 steps): 22 s on 4 vCPUs (Intel Xeon).", "r²SCAN single point with band energies, 2 runs (20 atoms, 3×3×3 k-mesh): 12 s (bands at 4 k-points) and 19 s (bands at 22 k-points) on 4 vCPUs (Intel Xeon).", "Together these used 7.1 vCPU-minutes."]}}